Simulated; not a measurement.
{"formula": "Na4Mn3CrS8", "space_group": "C2/m", "property": "relaxed structure and formation energy", "method": {"name": "r²SCAN", "program": "dft", "known_error": "On magnetic metals in our tests, it missed measured formation enthalpies by 0.08 eV per atom and volumes by 2% on average. Its competing phases and elements may have used any of our builds. Put on one zero, their energies agreed within 0.13 meV per atom in nine of ten, but about one magnetic run in fifty ended in another state."}, "notes": ["A learned potential took the relaxation's first steps, and DFT finished it. No distortion of lower symmetry was looked for, except any that an order of spins or orbitals brings, so the crystal may be unstable against one.", "The hull is built from a list of measured and predicted phases of these elements, in the same method. Most of those were relaxed by a learned potential and then loosely by DFT, which in a few left the potential's cell as it was.", "In our tests the cohesive energies of 22 transition metals missed by 0.4 eV per atom on average, and a compound carries its elements' errors in proportion.", "The states at the Fermi level are averaged over about 0.1 eV.", "A label such as Na1 counts that element's sites, in the structure's order.", "Our list of phases has no other structure of this formula, so none was compared.", "Without a U, r²SCAN can turn an insulating sulfide or selenide with moments into a metal, as r²SCAN did GaV₄S₈ in our tests, though most such metals had no gap in HSE06 either.", "r²SCAN can give a metal moments that are too large, or that the real one lacks, and can choose the wrong order."], "caution": "Some of these results are doubtful; see the notes after them.", "structure": {"cell": {"a": 12.255, "b": 7.315, "c": 7.719, "beta": 122.68}, "sites": [["Na", "2a", 0, 0, 0], ["Na", "2b", 0, 0.5, 0], ["Na", "4e", 0.25, 0.25, 0], ["Mn", "2c", 0, 0, 0.5], ["Mn", "4f", 0.25, 0.25, 0.5], ["Cr", "2d", 0, 0.5, 0.5], ["S", "4i", 0.2275, 0, 0.7081], ["S", "4i", 0.2656, 0, 0.296], ["S", "8j", 0.0191, 0.2574, 0.2989]], "relaxed_in": "r²SCAN", "before_relaxation": {"source": "a calculated one from the Alexandria database", "space_group": "R-3m", "cell": {"a": 7.215, "c": 19.675}, "sites": [["Na", "3a", 0, 0, 0], ["Na", "9e", 0.5, 0, 0], ["Mn", "9d", 0.5, 0, 0.5], ["Cr", "3b", 0, 0, 0.5], ["S", "6c", 0, 0, 0.2332], ["S", "18h", 0.1636, 0.8364, 0.5671]]}}, "values": {"formation_energy_eV_per_atom": -1.155, "energy_above_hull_meV_per_atom": 22, "cohesive_energy_eV_per_atom": 3.72, "band_gap_eV": 0.0, "states_at_fermi_level_per_eV_per_atom": 0.18, "unenhanced_sommerfeld_coefficient_mJ_per_K2_per_mol_of_atoms": 0.42, "density_g_per_cm3": 3.22, "volume_Å3_per_atom": 18.2, "magnetic_order": "ferrimagnetic", "kind_of_order_is_decided_in_this_method": false, "net_moment_μB_per_formula_unit": 1.01, "dimensions_of_bonding": 3, "is_polar": false, "nearest_neighbours_Å": {"Mn–S": 2.35, "Cr–S": 2.42, "Na–S": 2.79}, "neighbours": {"Na1": "6 S (2 at 2.79 and 4 at 2.89 Å) [NaS₆ octahedron, angles 78 to 102°]", "Na2 and Na3": "6 S at 2.80 to 2.85 Å [NaS₆ octahedron, angles 78 to 102°]", "Mn1 and Mn2": "6 S at 2.35 to 2.55 Å [MnS₆ octahedron, angles 84 to 96°]", "Cr": "6 S (2 at 2.42 and 4 at 2.45 Å) [CrS₆ octahedron, angles 86 to 94°]", "S1": "3 Mn (1 at 2.35 and 2 at 2.55 Å) and 3 Na (2 at 2.80 and 1 at 2.85 Å)", "S2 and S3": "1 Cr at 2.42 to 2.45 Å, 2 Mn at 2.38 to 2.53 Å and 3 Na at 2.79 to 2.89 Å"}, "shortest_distances_of_other_pairs_Å": {"Na–Na": 3.57, "Mn–Mn": 3.57, "Mn–Cr": 3.57, "Na–Mn": 3.85, "Na–Cr": 3.85}, "lowest_mixture_of_other_formulas": [{"formula": "NaMnS2", "space_group": "Pmn2_1", "share_of_atoms": 0.75, "formation_energy_eV_per_atom": -1.146, "structure_is_by_analogy": true}, {"formula": "NaCrS2", "space_group": "R-3m", "share_of_atoms": 0.25, "formation_energy_eV_per_atom": -1.269, "structure_is_from": "the Materials Project"}], "energy_above_that_mixture_meV_per_atom": 22}, "notes_on_the_results": {"notes": ["The crystal's relaxation began in space group R-3m with 16 atoms in the primitive cell, and didn't keep that symmetry.", "Through its 6 S, Na1 shares edges with 6 Na and 6 Mn, and corners with 6 Cr. Through their 6 S, Na2 and Na3 each share edges with 6 Na, 4 Mn and 2 Cr, and corners with 6 Mn. Through its 6 S, each Mn shares edges with 6 Na, 4 Mn and 2 Cr, and corners with 6 Na. Through its 6 S, Cr shares edges with 6 Na and 6 Mn, and corners with 6 Na.", "The formation energy is relative to bcc Na, antiferromagnetic δ-Mn (lower in r²SCAN than its usual form), antiferromagnetic bcc Cr and orthorhombic S₈.", "The magnetic order is undecided, since the lowest states are too close to rank with confidence.", "Against the structure on which the magnetic orders were first compared, the lowest one's relaxation strains the crystal by up to 2.0% and shifts atoms by up to 0.11 Å.", "It has no gap, as the valence and conduction bands overlap, by at least 0.21 eV."]}, "run_times": {"relaxation_and_ground_state": ["The learned potential PET-OMat, first guess at the structure, which DFT may not use (16 atoms): 7 s on 4 vCPUs (AMD EPYC).", "r²SCAN single point (16 atoms, 50 k-points, spin-polarised): 18 s on 4 vCPUs (Intel Xeon).", "r²SCAN single point, 17 runs (spin-polarised): from 11 s (16 atoms, 196 k-points, light settings) to 88 s (16 atoms, 810 k-points) on 16 vCPUs (Intel Xeon), summing to 9.1 min.", "r²SCAN relaxation, 2 runs (16 atoms, spin-polarised): 18 s (162 k-points, 6 steps) and 47 s (5×5×5 k-mesh, 9 steps) on 16 vCPUs (Intel Xeon).", "r²SCAN single point with band energies, 3 runs (16 atoms, 810 k-points, spin-polarised): from 88 s (bands at 30 k-points) to 2.7 min (bands at 239 k-points) on 16 vCPUs (Intel Xeon), summing to 6.0 min.", "Together these used 4.4 vCPU-hours."]}}